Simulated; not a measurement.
{"formula": "Ag2Zn8Al3", "space_group": "P2/m", "property": "orbital make-up of the electronic states", "method": {"name": "r²SCAN, with Löwdin's projections of the states", "program": "our DFT code", "known_error": "In our tests on 61 crystals, our DFT code and VASP agreed within 0.05 eV on a centre and 1 point on a share nine times in ten, but another choice of orbitals often changes a share by 10 to 60% of itself, and typically moves a centre by 0.1 eV, or by 0.3 for an early metal's d and 0.7 for a metal's p."}, "notes": ["Our DFT code projects the states on free atoms' orbitals, made orthogonal by Löwdin's method, and our own script averages over energy, so counts and shares are approximate.", "A shell's centre is the mean energy of the middle 80% of its filled states, over all its element's atoms, and its marks are the means around their 10% and 90% points. Its count includes its share of the bonds, so a formally empty shell has one too.", "In our tests against measurement (in arXiv:1505.05245 and arXiv:2007.11150), r²SCAN put the d states of Zn and Cd 1.6 to 3.2 eV too high.", "Energies are from the Fermi level, and states are counted down to −12 eV, or −17 for Zn 3d and Al 3p. A shell may have gaps between its marks, so its centre is a mean and needn't be a level. Weight in a distant band can pull a mark far out, and the centre too.", "Densities of states are of both spins, and are converged to about 5%, except beside narrow peaks and in dips. Those at the Fermi level are averaged over about 0.1 eV, so beside a steep edge they take in its tail."], "caution": "Some of these results are doubtful; see the notes after them.", "values": {"filled_shells": {"Ag 4d": {"electrons_per_atom": 9.8, "centre_eV": -5.8, "lower_mark_eV": -7.3, "upper_mark_eV": -4.7}, "Zn 3d": {"electrons_per_atom": 10.0, "centre_eV": -7.92, "lower_mark_eV": -8.4, "upper_mark_eV": -7.3}, "Al 3p": {"electrons_per_atom": 3.0, "centre_eV": -4.18, "lower_mark_eV": -8.6, "upper_mark_eV": -0.8}}, "states_at_the_fermi_level_per_eV_per_atom": 0.23, "mean_states_per_eV_per_atom_in_ranges_from_the_fermi_level": {"−1.5 to 0 eV": 0.27, "−0.3 to 0 eV": 0.23, "0 to 0.3 eV": 0.23, "0 to 1.5 eV": 0.28}, "shares_at_the_fermi_level_percent": {"Al 3p": 33, "Ag 4d": 2, "Zn 3d": 2, "the rest": 63}, "states_at_the_fermi_level_per_eV_per_atom_of_its_element": {"Ag 4d": 0.034, "Zn 3d": 0.008, "Al 3p": 0.33}}, "structure": {"cell": {"a": 7.185, "b": 4.624, "c": 7.243, "beta": 120.51}, "sites": [["Ag", "2m", 0.1486, 0, 0.4253], ["Zn", "2m", 0.2932, 0, 0.8541], ["Zn", "2m", 0.4303, 0, 0.291], ["Zn", "2n", 0.108, 0.5, 0.231], ["Zn", "2n", 0.2122, 0.5, 0.6447], ["Al", "1a", 0, 0, 0], ["Al", "2n", 0.3515, 0.5, 0.0662]], "relaxed_in": "r²SCAN", "starting_structure": "a calculated one from the Alexandria database"}, "ground_state": {"method": "r²SCAN", "program": "our DFT code", "energy_above_hull_meV_per_atom": 91, "magnetic_order": "none"}, "notes_on_the_results": {"notes": ["Within 1.5 eV of the Fermi level the density of states, per eV and atom and averaged over about 0.1 eV, is highest (0.36) at the upper end of that range. Within 1.5 eV of the Fermi level it is lowest (0.20) at +0.30 eV.", "The rest of the states lies in shells that aren't named, such as most elements' outer s, or in no orbital, as between the atoms. At the Fermi level it is so large that the named shells are a poor description. Most metals' empty p shells aren't projected on, so their neighbours' counts and shares take in part of that weight.", "The remaining notes are on the crystal's structure and ground state.", "The crystal's relaxation moved far from the starting structure."]}, "run_times": {"this_property": ["Our DFT code, r²SCAN single point with density of states (13 atoms, 288 k-points, 1,694-point k-mesh for the density of states): 42 s on 16 vCPUs (AMD EPYC)."]}}